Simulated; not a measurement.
{"formula": "AgCrZrS4", "space_group": "Cm", "property": "electric field gradients and quadrupole couplings", "method": {"name": "r²SCAN", "program": "dft", "known_error": "In our tests on 74 crystals, none a known magnet or with a U, 83 quadrupole couplings lay typically 10% from the measured ones, but small ones can be far off, and in four salts with nearly degenerate d orbitals Fe's Mössbauer splittings were mostly 1.6 to 3 times too large."}, "notes": ["The gradients are for atoms at rest. Vzz is the tensor's principal value of largest size. A coupling is the size of eQVzz/h, for the isotope's tabulated quadrupole moment Q (Stone, IAEA, INDC(NDS)-0833, 2021). A site's number counts its element's sites in the structure's order.", "The gradients are those of the magnetic state, whose order, uneven filling of the orbitals or slight distortion can give a site a gradient or an asymmetry that the structure's symmetry forbids. Where it makes a site's atoms differ, the largest is given. An NQR line leaves out the hyperfine field of that order, which would split it.", "The remaining notes are on the crystal's structure and ground state.", "r²SCAN can choose the wrong magnetic order, or give one to a crystal that really has none."], "caution": "Some of these results are doubtful; see the notes after them.", "values": {"sites": {"Ag": {"Vzz_1e21_V_per_m2": -4.12, "asymmetry": 0.16}, "Cr": {"Vzz_1e21_V_per_m2": 1.21, "asymmetry": 0.51, "isotope": "53Cr", "quadrupole_coupling_size_MHz": 4.38, "highest_NQR_line_MHz": 2.28}, "Zr": {"Vzz_1e21_V_per_m2": -1.41, "asymmetry": 0.68, "isotope": "91Zr", "quadrupole_coupling_size_MHz": 5.98, "highest_NQR_line_MHz": 1.67}, "S1": {"Vzz_1e21_V_per_m2": 4.29, "asymmetry": 0.91, "Vzz_axis": "at 14° to its shortest bond (to Cr)", "isotope": "33S", "quadrupole_coupling_size_MHz": 7.21, "highest_NQR_line_MHz": 4.07}, "S2": {"Vzz_1e21_V_per_m2": 4.62, "asymmetry": 0.38, "Vzz_axis": "towards a neighbouring Cr", "isotope": "33S", "quadrupole_coupling_size_MHz": 7.76, "highest_NQR_line_MHz": 3.97}, "S3": {"Vzz_1e21_V_per_m2": -4.61, "asymmetry": 0.68, "Vzz_axis": "at 76° to its shortest bond (to Cr)", "isotope": "33S", "quadrupole_coupling_size_MHz": 7.73, "highest_NQR_line_MHz": 4.15}, "S4": {"Vzz_1e21_V_per_m2": -7.18, "asymmetry": 0.35, "Vzz_axis": "towards a neighbouring Zr", "isotope": "33S", "quadrupole_coupling_size_MHz": 12.1, "highest_NQR_line_MHz": 6.15}}}, "structure": {"cell": {"a": 14.326, "b": 3.622, "c": 6.151, "beta": 116.84}, "sites": [["Ag", "2a", 0, 0, 0], ["Cr", "2a", 0.2551, 0, 0.2887], ["Zr", "2a", 0.7476, 0, 0.7628], ["S", "2a", 0.1347, 0, 0.4777], ["S", "2a", 0.3605, 0, 0.0692], ["S", "2a", 0.6476, 0, 0.0212], ["S", "2a", 0.8624, 0, 0.5465]], "relaxed_in": "r²SCAN", "starting_structure": "a calculated one from the Materials Project"}, "ground_state": {"method": "r²SCAN", "program": "dft", "energy_above_hull_meV_per_atom": 32, "magnetic_order": "antiferromagnetic"}, "notes_on_the_results": {"notes": ["By Löwdin's projections, S2's p orbital along the axis of Vzz holds 1.54 electrons, and the two across it 1.60 each on average; S3's p orbital along the axis of Vzz holds 1.64 electrons, and the two across it 1.58 each on average; S4's p orbital along the axis of Vzz holds 1.66 electrons, and the two across it 1.53 each on average. These counts move charge from anions to cations, so they compare only between sites with like neighbours, and to about 0.03 electron. In our tests an imbalance of under 0.2 electron followed the gradient poorly.", "Where the asymmetry is near 1, Vzz's sign and axis say little.", "The remaining notes are on the crystal's structure and ground state.", "Another structure of this formula, one from the Materials Project in space group Imma, lies 26 meV per atom below the crystal.", "Without a U, the gap in r²SCAN of a compound with moments on an open d shell can be several times too narrow."]}, "run_times": {"this_property": ["r²SCAN single point with electric field gradients (14 atoms, 180 k-points, spin-polarised): 29 s on 16 vCPUs (AMD EPYC).", "r²SCAN single point (14 atoms, 180 k-points, spin-polarised): 32 s on 16 vCPUs (AMD EPYC).", "Together these used 16 vCPU-minutes."]}}